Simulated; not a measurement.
{"material": "amorphous Ga₂₀Si₁₆Ge₁₄S₅₀", "nominal_atomic_percent": {"Ga": 20.0, "Ge": 14.0, "S": 50.0, "Si": 16.0}, "how_its_cells_were_made": "A learned potential (a NEP) cooled 6 melts of about 100 atoms (starting temperature 1200 K) at 0.7 K/ps, under 0.3 GPa, and another, PET-MAD, annealed them. VASP, in r²SCAN+rVV10 without spin, then relaxed each glass's atoms and volume at 0 K. The melts were cooled under a load, which was chosen to bring six trial glasses near their measured densities. So fast a quench leaves more disorder than a real glass has, and the composition may really crystallise or unmix.", "cell": "Number 3 of 6. One cell's values scatter about the glass's.", "atoms_in_the_cell": {"Ga": 20, "Ge": 14, "S": 50, "Si": 16}, "structure": {"method": "A learned potential's quench, last relaxed in r²SCAN+rVV10 by our DFT code.", "cubic_cell_side_angstrom": 13.312, "positions_angstrom": {"Ga": [[11.83, 13.21, 10.09], [1.52, 6.3, 12.13], [9.86, 9.58, 10.88], [1.77, 6.14, 8.54], [10.87, 4.19, 13.15], [7.75, 0.67, 2.9], [7.49, 4.02, 4.6], [1.94, 11.87, 4.06], [4.04, 4.77, 5.25], [8.22, 5.38, 8.55], [4.02, 5.14, 2.16], [5.59, 5.77, 11.52], [9.16, 3.24, 9.09], [5.88, 6.11, 9.07], [12.7, 4.2, 9.72], [2.7, 8.38, 2.36], [8.03, 10.41, 1.11], [13.12, 3.93, 5.93], [9.6, 1.35, 5.91], [12.19, 0.08, 12.47]], "Ge": [[3.73, 6.08, 13.2], [1.31, 8.52, 9.04], [6.54, 9.24, 2.89], [7.98, 2.44, 11.1], [6.44, 4.7, 2.46], [0.95, 8.6, 11.39], [3.97, 6.17, 7.47], [9.21, 2.48, 13.21], [11.41, 2.16, 9.06], [8.86, 7.42, 9.98], [11.99, 9.13, 12.05], [3.01, 10.41, 8.87], [12.5, 6.85, 13.05], [8.37, 5.81, 6.12]], "S": [[6.07, 3.44, 12.13], [12.8, 5.01, 3.92], [3.76, 0.09, 10.85], [0.54, 8.61, 1.79], [7.12, 0.34, 10.95], [2.45, 11.29, 0.35], [3.24, 0.35, 4.21], [4.78, 0.14, 7.46], [9.2, 12.5, 1.79], [9.93, 12.44, 5.8], [4.23, 9.84, 10.86], [8.69, 9.87, 4.09], [9.92, 11.74, 9.79], [9.08, 2.33, 3.91], [6.62, 12.61, 4.29], [6.08, 1.55, 1.68], [0.54, 12.01, 9.81], [5.15, 2.96, 8.93], [2.41, 3.27, 2.36], [6.75, 10.83, 6.9], [3.37, 6.71, 3.64], [12.19, 11.01, 0.06], [1.97, 3.09, 5.93], [4.09, 8.63, 7.14], [7.19, 7.01, 2.09], [0.11, 11.93, 2.83], [12.95, 5.41, 7.68], [1.79, 1.7, 8.91], [9.54, 8.98, 7.38], [1.39, 10.97, 6.29], [5.75, 2.66, 5.38], [7.93, 10.57, 12.05], [12.52, 9.15, 8.25], [3.44, 10.1, 3.88], [10.11, 6.63, 4.81], [6.77, 7.45, 5.76], [11.35, 5.48, 11.25], [11.73, 9.74, 4.78], [6.78, 8.45, 9.26], [0.93, 1.03, 12.47], [13.24, 1.66, 3.5], [8.13, 1.53, 7.7], [1.12, 7.79, 5.54], [9.83, 8.95, 1.06], [4.05, 8.37, 0.49], [10.43, 5.85, 1.35], [13.01, 3.69, 0.54], [7.91, 6.72, 12.12], [1.54, 4.71, 10.47], [11.68, 2.14, 6.69]], "Si": [[7.4, 8.84, 7.24], [8.07, 11.54, 5.37], [1.95, 2.0, 4.1], [6.02, 1.86, 7.28], [2.65, 9.23, 5.73], [13.15, 9.35, 6.28], [0.61, 10.66, 1.24], [9.96, 0.25, 0.03], [10.01, 8.63, 5.35], [8.86, 7.14, 0.72], [1.64, 0.34, 10.6], [3.85, 1.23, 9.06], [7.09, 3.17, 0.73], [2.84, 9.58, 12.38], [0.2, 3.58, 2.56], [8.77, 12.49, 11.53]]}}, "density": {"method": "The volume that VASP's r²SCAN+rVV10 gave after the learned potential's quench.", "known_error": "It was about 4% under the measured density in 32 chalcogenide glasses and films.", "g_per_cm3": 3.14}, "thermal_conductivity": {"method": "Calculated by the harmonic theory of Allen and Feldman, in r²SCAN+rVV10 without spin, by our plane-wave PAW DFT code. That relaxed the cell's atoms again at its volume, to 0.003 eV/Å, and found its force constants by perturbation theory, at 420 eV and Γ. They were interpolated to 4×4×4 wavevectors, with the long-ranged forces of the Born charges. A mode's diffusivity sums its couplings to the others by the heat flux, and we gave that sum's delta function a Gaussian's standard deviation of 0.68 meV, which is four spacings of the lower half of the modes. The modes have Bose–Einstein statistics, and the structure is frozen at every temperature. Anharmonicity, the long free paths of sound waves, any electrons' heat and a film's interfaces are left out.", "known_error": "It usually reads low, and it failed its check on changes. For about 35 chalcogenide glasses and films at room temperature, it gave a median of about 0.75 of the measured value, and 0.6 to 1.15 for eight in ten. Most bulk selenides read about 0.7, as did Ge₂Sb₂Te₅, the best-measured film, while one laboratory's films and two Te-rich glasses mostly read high. It followed the changes among bulk Ge–Ga–Se glasses, but among like tellurides it did worse than assuming none. Other temperatures are unchecked, and many such glasses soften or crystallise below 600 K.", "at_300_k_w_per_m_k": 0.283, "along_x_y_and_z_at_300_k_w_per_m_k": [0.251, 0.3, 0.297], "by_temperature_w_per_m_k": {"100 K": 0.226, "150 K": 0.255, "200 K": 0.27, "250 K": 0.278, "300 K": 0.283, "400 K": 0.288, "500 K": 0.291, "600 K": 0.292}}, "dielectric_response": {"method": "Perturbation theory in r²SCAN+rVV10 by our DFT code, on one shifted k-point, with the ions' part from the harmonic modes at Γ. One soft mode can dominate that part in a cell.", "known_error": "These weren't checked against measurements, and defect levels in a quenched cell's gap can inflate them. In 99 chalcogenide cells the electronic constant was a median 6% above that of a method in VASP, and the static one 9%. In this cell, the program warned that the k-points may be too few for this response.", "electronic_dielectric_constant": 7.72, "static_dielectric_constant": 13.3, "mean_born_charges_e": {"Ga": 1.98, "Ge": 0.73, "S": -1.8, "Si": 2.51}}, "run_times": ["r²SCAN+rVV10 relaxation, perturbation theory with a field and Allen–Feldman sums in our DFT code (100 atoms): 682 s on 16 vCPUs (AMD EPYC)."]}